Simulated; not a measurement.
{"formula": "Sr2Ni4GeSb3", "space_group": "P-4m2", "property": "optical response and colour of a metal", "method": {"name": "r²SCAN", "program": "dft", "known_error": "In our tests on 21 metals, its reflectance near 633 nm missed the measured one by 4 percentage points in the median, but by 19 to 28 in copper, TiN and AuAl₂, and in an earlier test by 38 in VN."}, "notes": ["The spectrum is that of independent particles, without local fields or spin–orbit coupling. The free electrons' damping isn't calculated, but taken as 0.1 eV. The transitions between bands are smeared by 0.1 eV, and their lifetimes, which would smooth peaks and dips, are left out.", "A reflectance is a flat surface's at normal incidence, and the colour is that of its mirror reflection in daylight. They and ε are means over polarisations. The film is free-standing and has that mean ε, and the sunlight is AM1.5G. The sphere is far smaller than the wavelength, and a value for a range is a mean over photon energy. The dip is the lowest clear local minimum from 390 to 750 nm, and its place is only rough.", "The lowest plasmon is taken as the first energy at which ε₁ rises through zero with an ε₂ under 2, or under 5 if that zero is sharp. The strongest peak of energy loss can lie far higher. Over 8 eV ε₁ often grazes zero, so the plasmon can be many eV wide, and another zero could have counted. Its energy hasn't been tested against measurement."], "values": {"unscreened_plasma_energy_of_free_electrons_eV": 4.34, "least_unscreened_plasma_energy_over_polarisations_eV": 3.2, "polarisation_of_plasmon_and_onset": "across c", "lowest_plasmon_eV": 14.43, "interband_onset_eV": null, "reflectance_percent": {"450 nm": 30, "550 nm": 42, "633 nm": 51, "650 nm": 52}, "permittivity_at_633_nm": {"ε1": -3.8, "ε2": 9.5}, "dip_in_reflectance": {"wavelength_nm": 470, "reflectance_percent": 30}, "interband_ε2": {"0.5 eV": 62, "0.75 eV": 31, "1 eV": 27, "1.25 eV": 15, "1.5 eV": 12, "2 eV": 9.0, "3 eV": 6.8, "5 eV": 7.2}, "plasmonic_quality_−ε1/ε2_at_633_nm": 0.4, "colour_CIELAB": {"L*": 71, "a*": 6, "b*": 15, "C*": 16}, "sunlight_absorbed_by_an_opaque_piece_percent": 43, "daylight_through_a_10_nm_film_percent": 49, "width_of_hyperbolic_range_eV": 0.0, "absorption_of_a_small_sphere_in_water_um2_per_um3": {"400 to 700 nm": 25, "700 to 1350 nm": 8.3}, "mean_interband_ε2_from_800_to_2500_nm": 26}, "structure": {"cell": {"a": 4.4, "c": 10.196}, "sites": [["Sr", "2g", 0, 0.5, 0.25], ["Ni", "1a", 0, 0, 0], ["Ni", "1b", 0.5, 0.5, 0], ["Ni", "2g", 0, 0.5, 0.6176], ["Ge", "1c", 0.5, 0.5, 0.5], ["Sb", "1d", 0, 0, 0.5], ["Sb", "2g", 0, 0.5, 0.872]], "relaxed_in": "r²SCAN", "starting_structure": "a calculated one from the Alexandria database"}, "ground_state": {"method": "r²SCAN", "program": "dft", "energy_above_hull_meV_per_atom": 57, "magnetic_order": "none"}, "notes_on_the_results": {"notes": ["The free electrons' plasma energy is 4.34 eV (4.8 across c and 3.2 along c). The plasmon is given for light polarised across c, where the crystal conducts best. That polarisation's ε₁ first rises through zero at 2.38 eV, but with an ε₂ of 7.4 that is too damped to count as a plasmon. The lowest zero that is sharp, or has little loss, is the plasmon at 14.43 eV.", "Up to 8 eV, the mean ε₂ of the transitions between bands has local peaks of 11 at 4.2 eV and 8.2 at 6.4 eV. For light polarised across c, the ε₂ of the transitions between bands is already over 1 at 0.3 eV, the lowest energy that is looked at, so no onset is given. A clear window, in which it stays under 1 just above the plasmon, is looked for only where the plasmon lies under 5 eV.", "At 633 nm, depending on the polarisation, it reflects 54% across c and 46% along c, a contrast of 8 points.", "Between 0.5 and 5 eV, a small sphere of it in water absorbs with its most prominent peak at 2.28 eV, where its cross-section for each volume is 33 μm² per μm³ and ε is −1.3 + 5.4i. By 5 eV that cross-section has risen further, to 63. The sphere's plasmon needs ε₁ near −3.5 and a small ε₂.", "From 5.33 eV to 5.49 eV, ε₁ is negative for one polarisation and positive for another, and that is the widest of several such stretches. But to count as hyperbolic it has to be larger in size than ε₂ in both, and no such range is 0.05 eV wide. Within that stretch it comes nearest at 5.38 eV, where ε is −0.21 + 6.4i across c and 0.15 + 5.0i along c."]}, "run_times": {"this_property": ["r²SCAN single point with independent-particle optics (10 atoms, 294 k-points, 147-point k-mesh for the optics, 166 bands, k·p interpolation between the k-points): 2.0 min on 4 vCPUs (AMD EPYC)."]}}